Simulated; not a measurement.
{"material": "amorphous Hf₅₁Al₃₄La₁₅ oxide", "nominal_atomic_percent": {"Al": 12.34, "Hf": 18.51, "La": 5.44, "O": 63.7}, "how_its_cells_were_made": "The learned potential PET-MAD-S 1.6 cooled 6 melts of about 101 atoms (starting temperature 4200 to 4500 K) at 92 to 98 K/ps, with its pressure corrected to DFT's, to 45% of their starting temperature, and then to 300 K in a few ps. VASP, in r²SCAN+rVV10 without spin, then relaxed each glass's atoms and volume at 0 K. Springs kept the hot anions from pairing. So fast a quench leaves more disorder than a real glass has, and the composition may really crystallise or unmix.", "cell": "Number 3 of 6. One cell's values scatter about the glass's.", "atoms_in_the_cell": {"Al": 12, "Hf": 19, "La": 6, "O": 65}, "structure": {"method": "A learned potential's quench, last relaxed in r²SCAN+rVV10 by our DFT code.", "cubic_cell_side_angstrom": 10.718, "positions_angstrom": {"Al": [[2.63, 6.27, 0.12], [3.23, 7.38, 8.62], [2.94, 1.7, 1.02], [5.55, 5.09, 8.54], [6.94, 10.46, 2.09], [6.34, 9.31, 5.13], [5.17, 5.06, 4.61], [0.31, 6.58, 5.17], [0.53, 5.44, 8.41], [1.78, 7.68, 2.7], [7.63, 4.84, 3.0], [4.04, 8.96, 0.34]], "Hf": [[2.62, 2.54, 4.04], [5.38, 0.65, 9.99], [6.14, 8.56, 8.21], [5.44, 7.42, 2.37], [3.03, 3.14, 9.3], [9.32, 1.94, 4.31], [10.49, 2.95, 9.67], [8.33, 4.46, 6.16], [0.65, 2.01, 6.69], [5.98, 1.87, 4.22], [8.0, 2.5, 1.33], [2.71, 4.59, 6.33], [0.03, 0.17, 1.81], [9.23, 7.87, 7.22], [4.77, 4.42, 1.18], [0.55, 10.11, 4.93], [8.87, 9.17, 10.19], [3.42, 7.95, 5.52], [3.64, 10.31, 2.99]], "La": [[8.05, 0.85, 7.49], [0.25, 4.59, 2.13], [4.02, 0.54, 6.76], [8.44, 5.56, 9.96], [9.04, 8.06, 2.79], [1.32, 10.06, 8.86]], "O": [[4.66, 3.41, 4.84], [8.98, 3.92, 3.79], [9.05, 7.53, 0.52], [7.18, 9.24, 3.51], [7.16, 10.08, 9.3], [8.59, 10.11, 1.31], [9.97, 2.08, 1.93], [1.51, 2.2, 0.0], [2.59, 2.56, 6.22], [1.99, 4.38, 4.44], [4.42, 6.55, 0.74], [3.02, 4.51, 0.14], [5.03, 8.99, 6.52], [0.79, 1.71, 4.49], [5.74, 9.03, 1.12], [3.32, 8.48, 2.1], [9.67, 4.35, 8.26], [2.6, 9.65, 4.66], [6.91, 5.13, 4.71], [10.42, 6.34, 3.51], [4.93, 8.43, 4.14], [3.4, 2.99, 2.22], [5.43, 0.39, 2.82], [5.79, 1.36, 8.22], [2.22, 6.0, 9.0], [7.79, 7.61, 8.81], [5.97, 4.68, 10.23], [4.66, 9.48, 9.34], [0.01, 10.02, 0.02], [4.14, 5.99, 5.76], [7.19, 6.5, 2.45], [7.49, 8.83, 6.49], [6.39, 3.53, 2.39], [0.13, 4.78, 10.43], [2.74, 8.09, 10.19], [6.7, 1.04, 0.7], [1.58, 6.45, 1.5], [4.69, 5.58, 3.01], [6.23, 0.33, 5.51], [4.15, 4.16, 7.95], [3.06, 1.17, 8.78], [1.47, 0.11, 6.64], [9.32, 6.21, 5.96], [4.95, 6.85, 8.49], [8.57, 4.5, 1.4], [9.83, 10.67, 3.58], [1.13, 5.77, 6.6], [1.95, 7.14, 4.39], [8.62, 2.53, 10.13], [1.37, 3.62, 8.15], [2.62, 8.34, 7.32], [0.71, 9.09, 2.76], [9.69, 9.56, 8.3], [7.02, 4.92, 7.62], [3.67, 0.01, 0.71], [4.38, 2.4, 10.72], [2.03, 0.83, 2.4], [7.55, 2.49, 5.52], [9.95, 3.18, 5.99], [7.69, 1.35, 3.1], [10.57, 8.37, 5.63], [10.32, 6.94, 8.59], [9.75, 0.6, 5.93], [3.93, 1.08, 4.46], [10.54, 1.38, 8.41]]}}, "density": {"method": "The volume that VASP's r²SCAN+rVV10 gave after the learned potential's quench.", "known_error": "It was 4% from the measured density (root mean square) in 45 oxide glasses and dense films.", "g_per_cm3": 7.54}, "thermal_conductivity": {"method": "Calculated by the harmonic theory of Allen and Feldman, in r²SCAN+rVV10 without spin, by our plane-wave PAW DFT code. That relaxed the cell's atoms again at its volume, to 0.003 eV/Å, and found its force constants by perturbation theory, at 500 eV and Γ. They were interpolated to 4×4×4 wavevectors, with the long-ranged forces of the Born charges. A mode's diffusivity sums its couplings to the others by the heat flux, and we gave that sum's delta function a Gaussian's standard deviation of 1.2 meV, which is four spacings of the lower half of the modes. The modes have Bose–Einstein statistics, and the structure is frozen at every temperature. Anharmonicity, the long free paths of sound waves, any electrons' heat and a film's interfaces are left out.", "known_error": "It usually reads low, and it failed its check on films. For about 55 bulk oxide glasses at room temperature, it gave a median 0.8 of the measured value, and 0.65 to 1.1 for eight in ten. About a quarter of those were measured as diffusivities, which we multiplied by our own heat capacities. For 19 oxide and nitride films the median was 0.8 too, but that range was 0.5 to 1.6, and it predicted the changes between one laboratory's films no better than assuming none. In–Zn and In–Ga–Zn oxides read 0.45 to 0.75, and no oxide of Hf or Zr could be checked. Other temperatures are nearly unchecked, and the cold values can be much lower still, as Si₃N₄'s was at 100 K.", "at_300_k_w_per_m_k": 0.837, "along_x_y_and_z_at_300_k_w_per_m_k": [0.826, 0.817, 0.869], "by_temperature_w_per_m_k": {"100 K": 0.377, "150 K": 0.541, "200 K": 0.671, "250 K": 0.767, "300 K": 0.837, "400 K": 0.926, "500 K": 0.976, "600 K": 1.01}}, "dielectric_response": {"method": "Perturbation theory in r²SCAN+rVV10 by our DFT code, on a shifted 2×2×2 mesh, with the ions' part from the harmonic modes at Γ. One soft mode can dominate that part in a cell.", "known_error": "These weren't themselves checked against measurements. In 356 oxide cells both constants were a median 2% above those of a method in VASP, whose static constant erred by about 25% against measured oxides. That one was 1.6 to 1.8 times too high for five of nine films with much La or Zr, and only 0.4 to 0.6 of the four highest measured constants, those of Nb₂O₅, SrTa₂O₆, LaLuO₃ and a bismuth borate.", "electronic_dielectric_constant": 4.02, "static_dielectric_constant": 22.1, "mean_born_charges_e": {"Al": 3.02, "Hf": 4.79, "La": 4.22, "O": -2.35}}, "run_times": ["r²SCAN+rVV10 relaxation, perturbation theory with a field and Allen–Feldman sums in our DFT code (102 atoms): 690 s on 16 vCPUs (AMD EPYC)."]}